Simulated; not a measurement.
{"formula": "CoAl3", "space_group": "C2/m", "property": "electric field gradients and quadrupole couplings", "method": {"name": "r²SCAN", "program": "dft", "known_error": "In our tests on 74 crystals, 83 quadrupole couplings of various elements lay typically 10% from the measured ones, and within 25% four times in five, though small ones can be far off."}, "notes": ["The gradients are for atoms at rest. Vzz is the tensor's principal value of largest size. A coupling is the size of eQVzz/h, for the isotope's tabulated quadrupole moment Q (Stone, IAEA, INDC(NDS)-0833, 2021). A site's number counts its element's sites in the structure's order.", "The remaining notes are on the crystal's structure and ground state.", "r²SCAN puts the magnetic metals Cr, Fe and Co too low in energy beside many of their compounds, so one that has been made can seem unstable, most of all where that element is among its competing phases."], "caution": "Some of these results are doubtful; see the notes after them.", "structure": {"cell": {"a": 16.84, "b": 4.053, "c": 7.431, "beta": 115.94}, "sites": [["Co", "4i", 0.012, 0, 0.3219], ["Co", "4i", 0.2835, 0, 0.7773], ["Al", "2a", 0, 0, 0], ["Al", "2d", 0, 0.5, 0.5], ["Al", "4i", 0.1285, 0, 0.6616], ["Al", "4i", 0.2, 0, 0.3986], ["Al", "4i", 0.2439, 0, 0.0982], ["Al", "4i", 0.4088, 0, 0.1017], ["Al", "4i", 0.414, 0, 0.7288]], "relaxed_in": "r²SCAN", "starting_structure": "a calculated one from the Alexandria database"}, "values": {"sites": {"Co1": {"Vzz_1e21_V_per_m2": 0.91, "asymmetry": 0.68, "isotope": "59Co", "quadrupole_coupling_size_MHz": 9.25, "highest_NQR_line_MHz": 1.88}, "Co2": {"Vzz_1e21_V_per_m2": -1.75, "asymmetry": 0.98, "isotope": "59Co", "quadrupole_coupling_size_MHz": 17.7, "highest_NQR_line_MHz": 3.41}, "Al1": {"Vzz_1e21_V_per_m2": -6.19, "asymmetry": 0.7, "Vzz_axis": "along c (towards a neighbouring Co)", "isotope": "27Al", "quadrupole_coupling_size_MHz": 22.0, "highest_NQR_line_MHz": 6.1}, "Al2": {"Vzz_1e21_V_per_m2": 3.52, "asymmetry": 0.67, "Vzz_axis": "at 90° to its shortest bond (to Co)", "isotope": "27Al", "quadrupole_coupling_size_MHz": 12.5, "highest_NQR_line_MHz": 3.49}, "Al3": {"Vzz_1e21_V_per_m2": -4.26, "asymmetry": 0.73, "Vzz_axis": "towards a neighbouring Co", "isotope": "27Al", "quadrupole_coupling_size_MHz": 15.1, "highest_NQR_line_MHz": 4.17}, "Al4": {"Vzz_1e21_V_per_m2": 3.11, "asymmetry": 0.18, "Vzz_axis": "at 78° to its shortest bond (to Co)", "isotope": "27Al", "quadrupole_coupling_size_MHz": 11.0, "highest_NQR_line_MHz": 3.29}, "Al5": {"Vzz_1e21_V_per_m2": 4.46, "asymmetry": 0.47, "Vzz_axis": "at 89° to its shortest bond (to Co)", "isotope": "27Al", "quadrupole_coupling_size_MHz": 15.8, "highest_NQR_line_MHz": 4.56}, "Al6": {"Vzz_1e21_V_per_m2": -2.32, "asymmetry": 0.03, "Vzz_axis": "towards a neighbouring Co", "isotope": "27Al", "quadrupole_coupling_size_MHz": 8.24, "highest_NQR_line_MHz": 2.47}, "Al7": {"Vzz_1e21_V_per_m2": 3.94, "asymmetry": 0.47, "Vzz_axis": "at 87° to its shortest bond (to Co)", "isotope": "27Al", "quadrupole_coupling_size_MHz": 14.0, "highest_NQR_line_MHz": 4.03}}}, "ground_state": {"method": "r²SCAN", "program": "dft", "energy_above_hull_meV_per_atom": 1, "magnetic_order": "none"}, "notes_on_the_results": {"notes": ["By Löwdin's projections, Al1's p orbital along the axis of Vzz holds 0.85 electrons, and the two across it 0.58 each on average; Al3's p orbital along the axis of Vzz holds 0.86 electrons, and the two across it 0.66 each on average; Al5's p orbital along the axis of Vzz holds 0.59 electrons, and the two across it 0.80 each on average. These counts move charge from anions to cations, so they compare only between sites with like neighbours, and to about 0.03 electron. In our tests such counts followed large changes of a gradient, but not always those of about 10%.", "At Co1 and Co2, a coarser mesh of k-points may change the gradient by up to a quarter, or by 0.04 × 10²¹ V/m² where it is small.", "Where the asymmetry is near 1, Vzz's sign and axis say little."]}, "run_times": {"this_property": ["r²SCAN single point with electric field gradients, 2 runs (16 atoms): 13 s (384 k-points) and 31 s (972 k-points) on 16 vCPUs (AMD EPYC).", "r²SCAN single point (16 atoms, 384 k-points): 17 s on 16 vCPUs (AMD EPYC).", "Together these used 16 vCPU-minutes."]}}